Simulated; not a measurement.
{"molecule": "Cu(NH2)", "what": "The cross section and rate for the ionisation of amidocopper by electrons, with its polarisability, in the gas", "formula": "H2CuN", "ligands": {"NH2": "amido"}, "about": "Each species is calculated as one molecule in vacuum, in its lowest form found. Molecules are chosen to fill series, and some have never been made.", "series": ["The ions of M(NH2), in the gas", "The ions of CuX, in the gas"], "method": {"structure": "The lowest form found of the neutral, a singlet, from starts that the learned potential OrbMol-v2 proposed. It was relaxed in ωB97X-D3(BJ), in PySCF.", "cross_section": "The binary-encounter-Bethe (BEB) model of Kim and Rudd (Phys. Rev. A 50, 3954), a formula with no fitted constant, on the binding and kinetic energies of Hartree–Fock orbitals from PySCF 2.15.1. Those are in def2-TZVP. The level with the largest share (95%) of the orbital that ωB97X-D3(BJ)'s ion lacks is moved to ωB97M-V's vertical ionisation energy, as is any that lies above that, and the others keep Hartree–Fock's energies, which are often too deep. The rates depend strongly on those levels, so they're rougher than the peak. It's the total over all the ions that a collision gives, but leaves out excitation followed by autoionisation. Orbitals of like energies are listed together. Atoms beyond Ne have that basis uncontracted, and SBKJC core potentials, after Huo and Kim (Chem. Phys. Lett. 319, 576). Ionisation from those cores is left out.", "on_G₀W₀'s_levels": "The same sum, on ωB97X-D3(BJ)'s orbitals in that basis, with their binding energies from PySCF's G₀W₀ (density-fitted, by analytic continuation), and with no level moved. Each estimates a band of the photoelectron spectrum, without spin–orbit coupling, though beyond about 20 eV a real band often breaks up into satellites. Levels that DFT puts deeper than 40 eV only keep DFT's energies, and are marked so. A level's make-up is Löwdin's, in the free atoms' orbitals.", "dipole_and_polarisability": "ωB97M-V without its VV10 term, in PySCF, with all electrons in x2c-TZVPPall and diffuse functions. The polarisability is the electronic part alone, from the dipole in small static fields."}, "checks_against_measurements": ["On 1 measured peak cross section of a transition metal's compound, BEB on Hartree–Fock's levels is off by 0.30 Å² (2.0%), but that is too few to judge. BEB on G₀W₀'s levels is off by 9.7%.", "The rates, and the cross sections away from the peak, aren't checked.", "On 23 measured first photoelectron bands of transition metals' compounds (mostly closed shells), G₀W₀ is off by a mean of 0.25 eV (2.6%) and at most 0.7 eV, which passes the limit of 5% that was set beforehand. Their deeper levels aren't checked.", "On 16 measured polarisabilities (of hydrides, halides, three metallocenes and OsO4), ωB97M-V is off by a mean of 0.31 Å³ (3.6%), which passes the limit of 6% that was set beforehand, as do its trends. It had no case like this one, so this counts as unchecked."], "vertical_ionisation_energy_eV": {"ωB97M-V": 8.38, "PBE0-D3(BJ)": 8.32, "r²SCAN-D4": 8.35, "B2GP-PLYP-D3(BJ)": 8.49, "CCSD(T)": 8.45}, "Hartree–Fock_orbitals_[binding_eV,kinetic_eV,electrons]": [[8.6, 54.6, 2, "moved to the ionisation energy"], [10.6, 103.2, 2], [13.2, 220.0, 2], [13.5, 255.5, 4], [13.6, 220.1, 2], [14.2, 192.9, 2], [15.5, 70.2, 2], [28.0, 49.8, 2], [92.0, 137.2, 6], [140.7, 72.1, 2], [421.0, 602.0, 2]], "BEB_cross_section_Å²": {"10 eV": 0.231, "12 eV": 0.583, "15 eV": 1.2, "20 eV": 2.35, "30 eV": 3.9, "50 eV": 5.41, "70 eV": 5.94, "100 eV": 6.11, "200 eV": 5.52, "500 eV": 3.76, "1000 eV": 2.46}, "its_peak": {"eV": 99, "Å²": 6.11}, "BEB_rate_coefficient_for_Maxwellian_electrons_m³_per_s": {"kT = 2 eV": {"value": 2.9e-16, "with_the_methods'_highest_and_lowest_ionisation_energies": [2.7e-16, 3e-16]}, "kT = 3 eV": {"value": 1.8e-15, "with_the_methods'_highest_and_lowest_ionisation_energies": [1.7e-15, 1.8e-15]}, "kT = 5 eV": {"value": 9.4e-15, "with_the_methods'_highest_and_lowest_ionisation_energies": [9.1e-15, 9.5e-15]}, "kT = 10 eV": {"value": 4.2e-14, "with_the_methods'_highest_and_lowest_ionisation_energies": [4.2e-14, 4.3e-14]}}, "on_G₀W₀'s_levels": {"G₀W₀_levels_[binding_eV,kinetic_eV,electrons,make-up]": [[8.3, 76.0, 2, "70% N 2p"], [9.3, 165.2, 2, "55% Cu 3d, 25% N 2p"], [10.3, 256.3, 6, "98% Cu 3d"], [10.7, 216.5, 2, "84% Cu 3d"], [12.3, 110.0, 2, "53% N 2p, 36% Cu 3d"], [14.9, 42.6, 2, "61% N 2p, 32% H 1s"], [24.8, 50.8, 2, "62% N 2s, 31% H 1s"], [78.8, 137.0, 6, "100% Cu 3p", "DFT's"], [122.6, 71.9, 2, "100% Cu 3s", "DFT's"], [390.5, 601.5, 2, "100% N 1s", "DFT's"]], "BEB_cross_section_Å²": {"10 eV": 0.22, "12 eV": 0.688, "15 eV": 1.51, "20 eV": 2.84, "30 eV": 4.62, "50 eV": 6.33, "70 eV": 6.95, "100 eV": 7.17, "200 eV": 6.52, "500 eV": 4.48, "1000 eV": 2.93}, "its_peak": {"eV": 102, "Å²": 7.17}, "BEB_rate_coefficient_for_Maxwellian_electrons_m³_per_s": {"kT = 2 eV": 3.4e-16, "kT = 3 eV": 2.1e-15, "kT = 5 eV": 1.1e-14, "kT = 10 eV": 5e-14}, "agreement": "Its first level, at 8.30 eV, is 1% below ωB97M-V's vertical ionisation energy. Its peak is 17% above that on Hartree–Fock's levels, and its rate at kT = 3 eV is 19% above theirs."}, "in_ωB97M-V": {"dipole_moment_D": 3.16, "mean_polarisability_Å³": 5.93}, "atoms_in_ωB97X-D3(BJ)_Å": "Cu 0.000 0.000 0.000; N 0.531 -0.463 1.690; H 1.445 -0.059 1.879; H 0.669 -1.470 1.736", "run_times": ["ωB97X-D3(BJ) relaxations of a neutral species, with its vibrations, and its single points in four functionals and with spin–orbit coupling, and its ions at that structure, its Hartree–Fock orbitals and its dipole in small fields, in PySCF (4 atoms): 120 s on 4 vCPUs (AMD EPYC).", "ωB97X-D3(BJ) single points of a neutral and its cation, with the neutral's Hartree–Fock orbitals and G0W0 levels, in PySCF (4 atoms): 17 s on 4 vCPUs (Intel Xeon)."]}